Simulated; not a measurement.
{"material": "CaGe₂ on InGaAs₂(110)", "family": "semiconductors under one contact", "design": {"semiconductor": "InGaAs2", "face": "(110)", "contact": "CaGe2"}, "name": "CaGe₂ on InGaAs₂(110)", "semiconductor": "InGaAs2", "semiconductor_face": "(110)", "contact": "CaGe2", "contact_structure": "CaSi₂ type", "contact_space_group": "R-3m", "spin": "none, so any magnetic order is left out", "terminating_element": null, "segregated_element": null, "method": "Periodic cells of alternating semiconductor and contact, each with two interfaces and its own orientation of the contact, which takes the strain. The learned potential PET-MAD chose each cell's endings and arrangement. Our DFT code then relaxed all but the semiconductor's middle in r²SCAN (PAW, 480 eV). A barrier joins r²SCAN's Fermi level to the bulk's HSE06 band edges through the electrostatic potential in that middle, with spin–orbit coupling in the valence edge. It and the interface energy are means of the cell's two interfaces. The interface energy is against the bulk semiconductor and the strained contact, whose strain energy is the learned potential's, at the chemical potentials given, which are in the middle of any range that is left free, and against the pure element for any added atoms. That with no reservoir has each cell at the potentials that favour it least, of those that the two crystals allow with the difference between the two mixed elements held as given. A relaxation has settled once its forces are under 0.12 eV/Å and the next step promises under 0.03 eV, or once they are under 0.35 eV/Å and two steps have gained under 0.03 eV.", "check_against_measurements": {"summary": "The calculated electron barriers were compared with 84 published values, for cleanly laid metals and a few silicides on 16 semiconductors, and their difference between two semiconductors under one contact was 0.42 eV off (root mean square), or 0.38 eV without two partly finished cases. Diamond, SiC, GaN and ZnO were then set aside, as their barriers had been 0.6 to 1.2 eV off in separate checks of changing the contact, and on the other eleven it was 0.30 eV off, against 0.58 eV for predicting none, with barriers that were 0.16 eV too low on average, and nearly 0.4 eV on ZnS, ZnTe and CdTe. The difference between two contacts on one III–V crystal was worse than predicting none, and so was that between two nitrides or other such compounds on Si or Ge. On Ge, counting a later comparison, six of the seven contacts that were calculated under 0.35 eV measure 0.49 to 0.60. The ordered alloys, InAs, GaSb, AlSb, AlP, BP, BAs, BeTe, CdSe, the polar faces of CdS, compound contacts on any of these but Si and Ge, hole barriers, interface energies and the effect of changing the face are unchecked.", "properties": {"electron barrier": {"bar": "missed, with an error in a change of 0.42 eV, against a bar of 0.40 and 1.50 for predicting no change, once two partly finished cases are counted", "least_change_taken_as_resolved": "0.45 eV"}}, "failed": {"a barrier's change between two contacts on one III–V crystal": "an error in a change of 0.22 eV, against a bar of 0.40 and 0.17 for predicting no change", "a barrier's change between two nitrides or other such compounds on Si or Ge": "an error in a change of 0.36 eV, against a bar of 0.40 and 0.26 for predicting no change"}}, "notes": ["arsenic's chemical potential is against its layers as r²SCAN relaxed them, which lie much further apart than in grey arsenic", "every interface is clean and at 0 K; the search lets the outer 3 to 4 Å of each crystal mix, which for a reactive metal can take up most or all of the contact, as that may be only 11 Å thick", "the search is short and can miss the lowest arrangement, and the barriers have no image lowering or band bending", "the k-mesh is shifted to leave out the zone's centre, so states at a band's very edge aren't sampled; a negative barrier means that the Fermi level lies in the band, and its size is rough", "VASP supplied the band edges' small steps from the k-mesh to the true extrema, and the spin–orbit shift", "the two mixed elements' chemical potentials differ as the energies of formation of InAs and GaAs do, or as nearly as the contact allows", "InGaAs₂ is an ordered crystal, which stands for the alloy with equal parts"], "caution": "Some of these results are doubtful; see the notes after them.", "electron_barrier_eV": -0.39, "hole_barrier_eV": 0.91, "hse06_band_gap_eV": 0.52, "interface_energy_J_per_m2": -0.1, "interface_energy_with_no_reservoir_J_per_m2": 0.64, "values_are": "means over the cells", "cells_without_a_result": 0, "barrier_standard_error_eV": 0.18, "barrier_standard_error_is": "from the difference between a cell's two interfaces", "chemical_potentials_against_the_elements_eV": {"In": -0.36, "Ga": -0.49, "As": -0.36, "Ca": -0.83, "Ge": -0.42}, "cells": [{"contact_face": "(0001)", "contact_strains_percent": [6.8, -5.0], "area_angstrom2": 98.4, "formula": "As47Ca38Ga23Ge56In22", "electron_barrier_eV": -0.39, "hole_barrier_eV": 0.91, "interface_energy_J_per_m2": -0.1, "rough_electron_barriers_at_the_semiconductors_upper_and_lower_faces_from_the_field_in_its_middle_eV": [-0.22, -0.57], "depth_of_the_deepest_atom_whose_bonding_differs_from_the_bulks_angstrom": 3.9, "k_mesh": [4, 2, 1], "largest_force_eV_per_angstrom": 0.088, "relaxation_settled": true, "thickest_mixed_layer_angstrom": 1.7, "contact_atoms": 94, "contact_atoms_over_3.6_angstrom_from_the_semiconductors": 77, "structure_from_the_learned_potential": {"lattice_angstrom": [[4.154, 5.92, 0.0], [-12.462, 5.92, 0.0], [6.517, -0.353, 46.61]], "species": ["Ge", "Ge", "Ge", "Ge", "Ge", "Ge", "Ge", "Ge", "Ge", "Ge", "Ge", "Ge", "Ge", "Ge", "Ca", "Ca", "Ca", "Ca", "Ca", "Ca", "Ca", "As", "Ga", "As", "As", "Ga", "Ga", "As", "Ca", "Ca", "As", "As", "In", "As", "In", "As", "In", "In", "As", "Ga", "Ga", "Ga", "Ga", "As", "As", "As", "As", "In", "As", "In", "As", "In", "As", "In", "Ga", "As", "Ga", "As", "Ga", "As", "Ga", "As", "As", "In", "As", "In", "As", "In", "As", "In", "Ga", "As", "Ga", "As", "Ga", "As", "Ga", "As", "As", "In", "As", "In", "As", "In", "As", "In", "Ga", "As", "Ga", "As", "Ga", "As", "Ga", "As", "As", "As", "In", "In", "In", "As", "As", "Ga", "In", "Ga", "As", "Ga", "Ca", "Ga", "In", "As", "In", "As", "As", "As", "As", "As", "Ca", "Ca", "Ca", "Ca", "Ca", "Ca", "Ca", "Ge", "Ge", "Ge", "Ge", "Ge", "Ge", "Ge", "Ge", "Ge", "Ge", "Ge", "Ge", "Ge", "Ge", "Ca", "Ca", "Ca", "Ca", "Ca", "Ca", "Ca", "Ge", "Ge", "Ge", "Ge", "Ge", "Ge", "Ge", "Ge", "Ge", "Ge", "Ge", "Ge", "Ge", "Ge", "Ca", "Ca", "Ca", "Ca", "Ca", "Ca", "Ca", "Ge", "Ge", "Ge", "Ge", "Ge", "Ge", "Ge", "Ge", "Ge", "Ge", "Ge", "Ge", "Ge", "Ge", "Ca", "Ca", "Ca", "Ca", "Ca", "Ca", "Ca"], "cartesian_positions_angstrom": [[-6.169, 4.765, -16.797], [-9.051, 7.25, -16.792], [-8.46, 11.504, -16.733], [-3.132, 2.241, -16.709], [-5.576, 8.895, -16.652], [-2.546, 6.479, -16.638], [0.336, 3.938, -16.578], [-8.405, 4.976, -15.774], [-11.232, 7.568, -15.783], [-7.86, 9.236, -15.71], [-1.185, 8.605, -15.692], [1.808, 5.931, -15.722], [-4.821, 6.579, -15.666], [-2.0, 4.21, -15.548], [-0.55, 6.289, -14.133], [-7.161, 6.927, -13.913], [-3.579, 8.519, -13.941], [-6.525, 11.148, -13.8], [-0.837, 2.07, -13.869], [2.396, 3.874, -13.565], [-4.078, 3.742, -12.507], [-5.942, 8.776, -11.979], [-8.045, 4.644, -11.757], [-1.903, 7.46, -11.754], [-10.543, 7.474, -11.766], [3.883, 5.898, -11.702], [0.073, 5.508, -11.513], [-2.352, 1.485, -11.555], [-8.083, 7.325, -10.197], [-4.298, 7.305, -10.156], [-4.06, 4.594, -9.462], [-8.63, 10.678, -9.396], [1.792, 2.941, -9.468], [-0.121, 4.611, -9.245], [-1.656, 8.687, -9.389], [-7.969, 4.507, -9.177], [-2.057, 2.876, -9.361], [-6.267, 9.75, -9.408], [-6.202, 7.452, -7.518], [-4.193, 5.852, -7.266], [-8.362, 11.864, -7.219], [0.001, 5.919, -7.184], [-8.216, 6.012, -7.143], [-10.373, 7.275, -7.357], [-2.092, 7.234, -7.274], [-2.112, 1.376, -7.249], [-8.308, 4.557, -5.193], [-6.231, 8.88, -5.193], [-4.154, 4.557, -5.193], [-6.231, 2.96, -5.193], [-8.308, 10.478, -5.193], [-10.385, 8.88, -5.193], [0.0, 4.557, -5.193], [-2.077, 2.96, -5.193], [-8.308, 5.92, -3.116], [-6.231, 7.283, -3.116], [-4.154, 5.92, -3.116], [-2.077, 7.283, -3.116], [-12.462, 5.92, -3.116], [-10.385, 7.283, -3.116], [0.0, 5.92, -3.116], [-2.077, 1.363, -3.116], [-8.308, 4.557, -1.038], [-6.231, 8.88, -1.038], [-4.154, 4.557, -1.038], [-6.231, 2.96, -1.038], [-8.308, 10.478, -1.038], [-10.385, 8.88, -1.038], [0.0, 4.557, -1.038], [-2.077, 2.96, -1.038], [-8.308, 5.92, 1.038], [-6.231, 7.283, 1.038], [-4.154, 5.92, 1.038], [-2.077, 7.283, 1.038], [-12.462, 5.92, 1.038], [-10.385, 7.283, 1.038], [0.0, 5.92, 1.038], [-2.077, 1.363, 1.038], [-8.308, 4.557, 3.116], [-6.231, 8.88, 3.116], [-4.154, 4.557, 3.116], [-2.077, 8.88, 3.116], [-8.308, 10.478, 3.116], [-10.385, 8.88, 3.116], [0.0, 4.557, 3.116], [-2.077, 2.96, 3.116], [-8.308, 5.92, 5.193], [-6.231, 7.283, 5.193], [-4.154, 5.92, 5.193], [-2.077, 7.283, 5.193], [-12.462, 5.92, 5.193], [-10.385, 7.283, 5.193], [0.0, 5.92, 5.193], [-2.077, 1.363, 5.193], [-4.103, 4.587, 7.278], [-8.42, 4.563, 7.269], [-1.949, 2.874, 7.319], [-2.146, 9.064, 7.042], [-10.458, 8.909, 7.231], [-8.247, 10.326, 7.168], [-0.042, 4.661, 7.32], [2.607, 7.193, 9.481], [-6.241, 8.679, 7.466], [-4.3, 6.069, 9.352], [-2.365, 7.539, 9.183], [-7.918, 5.385, 9.548], [0.052, 8.821, 9.67], [-8.272, 11.251, 9.419], [-10.513, 8.177, 9.858], [-6.339, 7.297, 9.858], [-0.247, 5.529, 9.966], [-10.101, 5.685, 10.668], [-0.403, 2.802, 11.031], [-2.821, 9.29, 10.839], [-3.102, 4.977, 11.206], [-8.924, 9.791, 11.268], [-5.375, 9.268, 12.346], [-2.058, 7.085, 12.757], [-5.521, 5.137, 12.684], [-8.64, 7.451, 12.699], [1.111, 4.379, 12.857], [-8.013, 12.127, 12.706], [-2.482, 2.788, 12.954], [-4.334, 7.213, 14.751], [-7.836, 5.422, 14.75], [-4.841, 2.964, 14.853], [-7.245, 9.694, 14.777], [-1.258, 4.734, 14.882], [2.245, 6.388, 14.882], [-10.802, 8.021, 14.85], [-2.081, 6.946, 15.915], [-5.605, 5.217, 15.881], [-5.018, 9.426, 15.864], [-8.548, 7.712, 15.882], [-7.965, 11.954, 15.911], [-2.614, 2.718, 16.003], [0.955, 4.384, 15.987], [2.252, 6.358, 18.01], [-10.814, 8.031, 17.976], [-4.907, 2.982, 17.984], [-1.33, 4.689, 18.009], [-7.873, 5.484, 17.923], [-4.324, 7.202, 17.934], [-7.274, 9.717, 17.938], [-0.033, 6.648, 19.898], [-0.621, 2.415, 19.901], [-3.022, 9.17, 19.879], [-3.61, 4.954, 19.888], [-10.127, 5.775, 19.878], [-6.578, 7.47, 19.872], [-9.525, 10.01, 19.896], [-2.29, 6.929, 20.866], [-2.875, 2.706, 20.873], [-5.264, 9.45, 20.863], [-5.859, 5.229, 20.863], [-8.211, 11.995, 20.872], [-8.815, 7.756, 20.867], [0.692, 4.393, 20.877], [-4.559, 7.204, 22.787], [-0.996, 8.901, 22.784], [-7.52, 9.74, 22.795], [-8.12, 5.511, 22.793], [1.985, 6.366, 22.787], [-11.073, 8.055, 22.794], [-1.582, 4.674, 22.782], [-0.284, 6.645, 24.819], [-0.871, 2.416, 24.827], [-3.261, 9.184, 24.838], [-3.852, 4.956, 24.825], [-10.375, 5.804, 24.844], [-6.814, 7.491, 24.844], [-9.774, 10.023, 24.845], [-4.574, 7.203, 25.94], [-5.179, 2.979, 25.931], [-7.535, 9.746, 25.95], [-8.14, 5.515, 25.949], [1.958, 6.358, 25.925], [-11.105, 8.055, 25.953], [-1.614, 4.658, 25.92], [-0.302, 6.662, 27.929], [-0.935, 2.407, 27.985], [-3.32, 9.192, 28.016], [-3.86, 4.912, 27.981], [-10.396, 5.812, 28.008], [-6.812, 7.498, 28.0], [-9.782, 10.06, 28.015]]}, "structure_relaxed_in_r2scan": {"lattice_angstrom": [[4.154, 5.92, 0.0], [-12.462, 5.92, 0.0], [6.486, -0.37, 46.659]], "species": ["Ge", "Ge", "Ge", "Ge", "Ge", "Ge", "Ge", "Ge", "Ge", "Ge", "Ge", "Ge", "Ge", "Ge", "Ca", "Ca", "Ca", "Ca", "Ca", "Ca", "Ca", "As", "Ga", "As", "As", "Ga", "Ga", "As", "Ca", "Ca", "As", "As", "In", "As", "In", "As", "In", "In", "As", "Ga", "Ga", "Ga", "Ga", "As", "As", "As", "As", "In", "As", "In", "As", "In", "As", "In", "Ga", "As", "Ga", "As", "Ga", "As", "Ga", "As", "As", "In", "As", "In", "As", "In", "As", "In", "Ga", "As", "Ga", "As", "Ga", "As", "Ga", "As", "As", "In", "As", "In", "As", "In", "As", "In", "Ga", "As", "Ga", "As", "Ga", "As", "Ga", "As", "As", "As", "In", "In", "In", "As", "As", "Ga", "In", "Ga", "As", "Ga", "Ca", "Ga", "In", "As", "In", "As", "As", "As", "As", "As", "Ca", "Ca", "Ca", "Ca", "Ca", "Ca", "Ca", "Ge", "Ge", "Ge", "Ge", "Ge", "Ge", "Ge", "Ge", "Ge", "Ge", "Ge", "Ge", "Ge", "Ge", "Ca", "Ca", "Ca", "Ca", "Ca", "Ca", "Ca", "Ge", "Ge", "Ge", "Ge", "Ge", "Ge", "Ge", "Ge", "Ge", "Ge", "Ge", "Ge", "Ge", "Ge", "Ca", "Ca", "Ca", "Ca", "Ca", "Ca", "Ca", "Ge", "Ge", "Ge", "Ge", "Ge", "Ge", "Ge", "Ge", "Ge", "Ge", "Ge", "Ge", "Ge", "Ge", "Ca", "Ca", "Ca", "Ca", "Ca", "Ca", "Ca"], "cartesian_positions_angstrom": [[-6.1, 4.794, -16.791], [-9.017, 7.297, -16.793], [-8.403, 11.573, -16.744], [-3.11, 2.266, -16.696], [-5.514, 8.918, -16.746], [-2.452, 6.51, -16.704], [0.439, 3.954, -16.599], [-8.382, 4.989, -15.833], [-11.171, 7.61, -15.706], [-7.738, 9.327, -15.734], [-1.155, 8.646, -15.648], [1.88, 5.984, -15.691], [-4.69, 6.658, -15.726], [-1.886, 4.263, -15.62], [-0.496, 6.345, -14.081], [-7.044, 6.886, -14.096], [-3.602, 8.657, -13.802], [-6.313, 11.218, -13.534], [-0.798, 2.215, -13.741], [2.526, 3.842, -13.619], [-4.295, 3.716, -12.288], [-6.168, 8.622, -12.063], [-7.218, 5.009, -11.836], [-2.024, 7.296, -11.677], [-10.89, 7.7, -11.724], [3.812, 5.929, -11.623], [-0.081, 5.446, -11.455], [-2.469, 1.425, -11.556], [-8.341, 7.332, -10.446], [-4.537, 7.063, -10.315], [-4.111, 4.469, -9.292], [-8.607, 10.655, -9.367], [1.72, 3.011, -9.366], [-0.221, 4.615, -9.169], [-1.833, 8.643, -9.381], [-7.948, 4.591, -9.306], [-2.109, 2.812, -9.361], [-6.222, 9.744, -9.648], [-6.2, 7.484, -7.511], [-4.249, 5.87, -7.242], [-8.326, 11.845, -7.236], [-0.042, 5.95, -7.167], [-8.162, 5.97, -7.221], [-10.349, 7.258, -7.323], [-2.146, 7.221, -7.223], [-2.1, 1.335, -7.223], [-8.308, 4.557, -5.193], [-6.231, 8.88, -5.193], [-4.154, 4.557, -5.193], [-6.231, 2.96, -5.193], [-8.308, 10.478, -5.193], [-10.385, 8.88, -5.193], [0.0, 4.557, -5.193], [-2.077, 2.96, -5.193], [-8.308, 5.92, -3.116], [-6.231, 7.283, -3.116], [-4.154, 5.92, -3.116], [-2.077, 7.283, -3.116], [-12.462, 5.92, -3.116], [-10.385, 7.283, -3.116], [0.0, 5.92, -3.116], [-2.077, 1.363, -3.116], [-8.308, 4.557, -1.038], [-6.231, 8.88, -1.038], [-4.154, 4.557, -1.038], [-6.231, 2.96, -1.038], [-8.308, 10.478, -1.038], [-10.385, 8.88, -1.038], [0.0, 4.557, -1.038], [-2.077, 2.96, -1.038], [-8.308, 5.92, 1.038], [-6.231, 7.283, 1.038], [-4.154, 5.92, 1.038], [-2.077, 7.283, 1.038], [-12.462, 5.92, 1.038], [-10.385, 7.283, 1.038], [0.0, 5.92, 1.038], [-2.077, 1.363, 1.038], [-8.308, 4.557, 3.116], [-6.231, 8.88, 3.116], [-4.154, 4.557, 3.116], [-2.077, 8.88, 3.116], [-8.308, 10.478, 3.116], [-10.385, 8.88, 3.116], [0.0, 4.557, 3.116], [-2.077, 2.96, 3.116], [-8.308, 5.92, 5.193], [-6.231, 7.283, 5.193], [-4.154, 5.92, 5.193], [-2.077, 7.283, 5.193], [-12.462, 5.92, 5.193], [-10.385, 7.283, 5.193], [0.0, 5.92, 5.193], [-2.077, 1.363, 5.193], [-4.151, 4.596, 7.263], [-8.459, 4.584, 7.263], [-1.97, 2.952, 7.274], [-2.188, 9.079, 7.025], [-10.491, 8.876, 7.279], [-8.274, 10.297, 7.129], [-0.031, 4.701, 7.341], [2.821, 7.285, 9.376], [-6.264, 8.67, 7.469], [-4.33, 6.067, 9.332], [-2.419, 7.561, 9.132], [-7.911, 5.378, 9.539], [0.042, 8.737, 9.658], [-8.209, 11.236, 9.387], [-10.508, 8.156, 9.904], [-6.362, 7.304, 9.838], [-0.414, 5.457, 10.079], [-10.079, 5.66, 10.663], [-0.372, 2.734, 11.131], [-2.793, 9.286, 10.807], [-3.11, 4.95, 11.152], [-8.967, 9.834, 11.225], [-5.33, 9.28, 12.376], [-2.062, 7.062, 12.759], [-5.512, 5.124, 12.687], [-8.628, 7.497, 12.698], [1.12, 4.393, 12.866], [-7.979, 12.091, 12.743], [-2.503, 2.794, 12.992], [-4.34, 7.215, 14.751], [-7.83, 5.437, 14.732], [-4.846, 2.963, 14.858], [-7.235, 9.69, 14.766], [-1.25, 4.744, 14.88], [2.237, 6.394, 14.893], [-10.786, 8.03, 14.85], [-2.085, 6.937, 15.904], [-5.608, 5.204, 15.864], [-5.007, 9.423, 15.849], [-8.534, 7.695, 15.874], [-7.962, 11.944, 15.896], [-2.617, 2.712, 16.002], [0.96, 4.368, 15.982], [2.263, 6.347, 18.012], [-10.799, 8.019, 17.972], [-4.905, 2.974, 17.988], [-1.32, 4.68, 18.005], [-7.862, 5.474, 17.916], [-4.314, 7.201, 17.936], [-7.254, 9.708, 17.922], [-0.031, 6.64, 19.906], [-0.613, 2.406, 19.907], [-3.019, 9.167, 19.893], [-3.606, 4.951, 19.894], [-10.122, 5.768, 19.885], [-6.573, 7.467, 19.88], [-9.512, 10.0, 19.899], [-2.281, 6.941, 20.88], [-2.865, 2.716, 20.878], [-5.254, 9.464, 20.881], [-5.847, 5.245, 20.876], [-8.198, 12.002, 20.884], [-8.802, 7.765, 20.881], [0.707, 4.4, 20.882], [-4.557, 7.215, 22.81], [-0.992, 8.912, 22.8], [-7.517, 9.748, 22.82], [-8.115, 5.517, 22.818], [1.99, 6.375, 22.803], [-11.068, 8.061, 22.815], [-1.576, 4.681, 22.797], [-0.273, 6.665, 24.847], [-0.858, 2.434, 24.854], [-3.25, 9.203, 24.869], [-3.842, 4.976, 24.854], [-10.36, 5.822, 24.88], [-6.802, 7.509, 24.881], [-9.762, 10.044, 24.874], [-4.559, 7.211, 25.958], [-5.164, 2.982, 25.939], [-7.521, 9.749, 25.964], [-8.116, 5.518, 25.964], [1.972, 6.363, 25.934], [-11.086, 8.059, 25.961], [-1.598, 4.664, 25.924], [-0.29, 6.644, 27.962], [-0.886, 2.422, 28.011], [-3.268, 9.205, 28.051], [-3.841, 4.929, 27.999], [-10.341, 5.812, 28.04], [-6.793, 7.534, 28.054], [-9.761, 10.066, 28.04]]}}], "notes_on_the_results": {"notes": ["at electron barriers under 0.17 eV the Fermi level is inside r²SCAN's own conduction band, whose electrons may hold the barrier up", "in its cell the two crystals have mixed, so the interface isn't abrupt: the barrier there is that of the mixed layer found, and not of the contact's own crystal and face, and the interface energy includes the heat of that reaction, as far as this thin cell and short search let it go", "the search could add or remove atoms at the chemical potentials given, as if from a reservoir, and the interface energy includes what that gained; had the two crystals been their only source, with pure elements left over or the alloy's proportions shifted, the same cells would give 0.64 J/m², or less if those elements reacted in turn", "the calculated gap is 0.2 to 0.4 eV narrower than the measured one"]}, "run_times": ["structure search with the learned potential PET-MAD (186 atoms): 586 s on 16 vCPUs (Intel Xeon).", "r²SCAN relaxation in our DFT code (186 atoms): 504 s on 60 vCPUs (AMD EPYC).", "r²SCAN single point in our DFT code (186 atoms): 1,077 s on 60 vCPUs (Intel Xeon)."]}